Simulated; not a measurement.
{"property": "migration barrier, by several methods", "host": "Al2O3", "host_structure": "corundum", "defect": "interstitial Ni", "charge": 0, "unpaired_electrons": 0, "definition": "The highest point of the lowest path that was found on which the guest can travel without end in at least one direction, counted from the defect's lowest form (a form is a relaxed local minimum), at a fixed charge and spin. As for diffusion in equilibrium, the path needn't pass through that form, though a guest that starts there has to get out of it first. The guest may take a host atom's site while that atom stays beside it (within 3.3 Å for the lowest form, unless the path has a lower one, and about 4.7 Å on the way, or 0.3 Å more in the larger cell). It leaves out the energy to form the defect, and any trapping at others. That path is r²SCAN's, for travel in all three dimensions. A rough first look in r²SCAN tried the charges +2, +1 and 0. This one was taken as the lowest of those over part of the gap. It needn't be the stable one at a given Fermi level.", "in_every_method": "The structures are r²SCAN's, in fixed supercells on the host's r²SCAN lattice, and the other methods' values are at those. A method shares the doubts of those that it builds on. There is no zero-point, thermal or spin–orbit term, and the two functionals have no added dispersion term. The values are for supercells with no spin polarisation, and a state with opposite moments on two parts of the defect can be lower.", "check_against_measurements": "The only measured barriers of interstitials in oxides were of H, Li and He in TiO₂, SnO₂ and In₂O₃. The methods agreed far better with each other than with those. The search can miss a lower form or path, which no later method would mend, and a measured barrier can include trapping or be along a harder direction.", "methods": [{"method": "r²SCAN", "program": "dft", "how": "Plane-wave PAW DFT, on the host's r²SCAN lattice, with the supercell fixed and all atoms free. Forms were relaxed from many starts and joined by climbing-image elastic bands, in r²SCAN at 420 eV, in 80 sites with one mean-value k-point. The search then went on from its low forms and hops in 270 sites with the Γ point. In all it took 94 relaxations and 74 bands in r²SCAN. r²SCAN's barrier is from single points on the deciding structures, at 520 eV with one mean-value k-point. Those runs were made earlier, and aren't among the times below.", "known_error": "It missed 5 measured barriers in oxides by 0.42 eV on average (at worst 1.16 too low).", "barrier_eV": 1.48}, {"method": "HSE06", "program": "dft", "how": "r²SCAN's value, plus the change from r²SCAN to HSE06 in self-consistent single points, in 80 sites at 520 eV with one mean-value k-point.", "known_error": "It missed 5 measured barriers in oxides by 0.44 eV on average (at worst 1.17 too low).", "barrier_eV": 1.5}, {"method": "RPA+ on r²SCAN's orbitals", "program": "dft", "how": "r²SCAN's value, plus the change from r²SCAN to exact exchange with random-phase correlation and a local short-range correction, evaluated once on r²SCAN's orbitals. That is for the whole cell of 80 sites at 500 eV, without the cores' correlation, at the one k-point (½, ½, 0).", "known_error": "It missed 5 measured barriers in oxides by 0.47 eV on average (at worst 1.16 too low). Another k-point moved its change by up to 0.24 eV in a test with a small gap, and by 0.03 or less in four others.", "barrier_eV": 1.64, "each_run_with_its_scf": ["5.2 minutes on 32 vCPUs, with 14 GiB", "5.4 minutes on 32 vCPUs, with 14 GiB"]}, {"method": "RPA+ on HSE06's orbitals", "program": "dft", "how": "HSE06's value, plus the change from HSE06 to exact exchange with random-phase correlation and a local short-range correction, evaluated once on HSE06's orbitals. That is for the whole cell of 80 sites at 500 eV, without the cores' correlation, at the one k-point (½, ½, 0).", "known_error": "It missed 5 measured barriers in oxides by 0.47 eV on average (at worst 1.16 too low). Other k-points moved its change by up to 0.05 eV in five hops in Si and Ge.", "barrier_eV": 1.63, "each_run_with_its_scf": ["7.5 minutes on 32 vCPUs, with 20 GiB", "7.7 minutes on 32 vCPUs, with 20 GiB"]}, {"method": "CCSD(T) embedded in RPA+", "program": "dft", "how": "The value in RPA+ on HSE06's orbitals, plus the change when coupled cluster with singles, doubles and perturbative triples replaces it for 58 electrons on and around 1 Ni, 5 O and 6 Al, in the same cell and at the same k-point. It keeps about 8 to 11 virtual natural orbitals for each occupied one, with an MP2 correction for more. The rest of the crystal stays in RPA+.", "known_error": "It missed 5 measured barriers in oxides by 0.46 eV on average (at worst 1.13 too low). A larger region or more virtual orbitals moved it by up to 0.03 eV in five simple closed-shell hops.", "barrier_eV": 1.63, "each_run_with_its_scf_and_rpa": ["22.8 minutes on 32 vCPUs, with 36 GiB", "27.4 minutes on 32 vCPUs, with 36 GiB"]}], "warnings_in_those_runs": {"correlation_precision": "With these settings, the correlated method runs partly below double precision."}, "structures": {"about": "r²SCAN's places in the smaller cell, in Å, of the atoms near the change, at the minimum and then at the saddle, where like atoms are paired by nearness. The saddle needn't lie beside the minimum, so the arrows needn't show a single hop, and an atom's periodic image may be nearer to the guest than the place that is shown. A star marks CCSD(T)'s region.", "unit_cell_ang": [[4.759, 0.0, 0.0], [-2.379, 4.121, 0.0], [0.0, 0.0, 12.995]], "supercell_ang": [[4.759, 8.242, 0.0], [-4.759, 8.242, 0.0], [0.0, -5.495, 8.663]], "atoms": ["Ni* 0.00 0.00 0.00 → -0.35 -0.84 -0.75", "O* -1.05 0.55 -1.39 → -0.96 0.75 -1.35", "O* -0.08 -1.21 1.36 → -0.09 -1.12 1.33", "O* -0.99 -2.27 -1.01 → -0.84 -2.60 -0.86", "Al* -1.82 -1.06 0.41 → -1.91 -1.01 0.56", "O* 1.68 -1.02 -1.06 → 1.68 -1.02 -1.04", "Al* -1.68 -0.96 -2.34 → -1.73 -0.90 -2.42", "Al* 0.74 0.44 -2.04 → 0.75 0.56 -2.03", "Al* 0.67 -2.38 -0.19 → 0.80 -2.58 -0.09", "O* -0.23 1.85 1.22 → -0.24 1.76 1.14", "Al* 0.72 0.41 2.12 → 0.67 0.39 2.01", "Al* -1.73 1.79 -0.21 → -1.68 1.85 -0.20", "O -0.02 -0.87 -3.22 → -0.04 -0.82 -3.30", "O 1.44 1.89 -1.06 → 1.45 1.92 -1.05", "O 2.35 0.49 1.17 → 2.31 0.49 1.14", "O -2.47 0.51 1.16 → -2.47 0.54 1.18", "O -3.14 -0.98 -0.99 → -3.17 -0.99 -0.99", "Al 3.07 -0.99 0.30 → 3.07 -0.98 0.29", "Al 0.69 3.15 0.30 → 0.69 3.14 0.29"]}, "run_times": ["r²SCAN single point, in the DFT code, 2 runs (81 atoms): 7 to 8 s each on 16 vCPUs (AMD EPYC).", "HSE06 single point, in the DFT code, 2 runs (81 atoms): 21 to 22 s each on 16 vCPUs (AMD EPYC).", "RPA+ single point on r²SCAN's orbitals, in the DFT code, 2 runs (81 atoms): 313 to 327 s each on 32 vCPUs (AMD EPYC).", "RPA+ single point on HSE06's orbitals, in the DFT code, 2 runs (81 atoms): 452 to 462 s each on 32 vCPUs (AMD EPYC).", "CCSD(T) within RPA+ single point on HSE06's orbitals, in the DFT code, 2 runs (81 atoms): 1,368 to 1,649 s each on 32 vCPUs (AMD EPYC)."]}